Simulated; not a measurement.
{"formula": "MnVO4", "space_group": "Cm", "property": "altermagnetism and spin splitting", "method": {"name": "r²SCAN+U (U = 1.7 eV on Mn and 1 eV on V)", "program": "dft", "known_error": "Its classing of a given order agreed with a second analysis for all 137 antiferromagnets in our tests, so it is as sure as the calculated order and structure."}, "notes": ["These values belong to the calculated collinear order, which may well not be the real one, and another order would have others.", "The remaining notes are on the crystal's structure and ground state.", "In our tests on oxides, the gap in r²SCAN with a U missed measured ones by 0.5 eV on average, and was about as often too wide as too narrow.", "r²SCAN+U can choose the wrong magnetic order, or give one to a crystal that really has none."], "caution": "The crystal's structure or ground state is in some doubt; see the notes after the results.", "values": {"is_altermagnet": false, "largest_spin_moment_within_a_sphere_μB": 3.37, "best_other_order_less_best_altermagnet_meV_per_magnetic_atom": -49}, "structure": {"cell": {"a": 8.968, "b": 6.396, "c": 5.721, "beta": 129.38}, "sites": [["Mn", "2a", 0, 0, 0], ["Mn", "2a", 0.4797, 0, 0.2317], ["V", "2a", 0.038, 0, 0.5323], ["V", "2a", 0.5152, 0, 0.7436], ["O", "2a", 0.2814, 0, 0.7735], ["O", "2a", 0.3154, 0, 0.3284], ["O", "2a", 0.6439, 0, 0.1349], ["O", "2a", 0.6813, 0, 0.6964], ["O", "4b", 0.4879, 0.3124, 0.2509], ["O", "4b", 0.4896, 0.3072, 0.7273]], "relaxed_in": "r²SCAN+U (U = 1.7 eV on Mn and 1 eV on V)", "starting_structure": "a calculated one from the Alexandria database"}, "ground_state": {"method": "r²SCAN+U", "program": "dft", "energy_above_hull_meV_per_atom": 39, "magnetic_order": "antiferromagnetic", "kind_of_order_is_decided_in_this_method": false}, "notes_on_the_results": {"notes": ["In the calculated order, spins are parallel out to 3.51 Å, and opposed in half of the Mn1–Mn2 pairs at 3.61 Å and in half at 3.88 Å. An element's sites are numbered as they come in the structure. The real crystal's pattern can be another.", "It isn't an altermagnet, since a translation takes one spin's atoms to the other's, which makes the two spins' bands the same at every k-point. Of the orders that were searched, the best altermagnet lies 49 meV per Mn higher. That compares the best order of each sort on the structure and k-points of the search's rougher runs, and so leaves out what each gains by relaxing.", "The remaining notes are on the crystal's structure and ground state.", "The crystal's relaxation began in space group Cc with 12 atoms in the primitive cell, and didn't keep that symmetry.", "Another structure of this formula, one from the Materials Project in space group Imma, lies 34 meV per atom below the crystal.", "Against the structure on which the magnetic orders were first compared, the lowest one's relaxation strains the crystal by up to 4.2% and shifts atoms by up to 0.23 Å."]}}